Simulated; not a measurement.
{"material": "amorphous SiO₂/largely crystalline HfO₂ with an oxide layer of U, at 10.9×10¹⁴ cations/cm²", "family": "thinner and thicker dipole layers between amorphous silica and largely crystalline hafnia", "design": {"dopant": "U", "codopant": null, "share": 50, "cations": 12}, "added_cations_1e14_per_cm2": {"U": 10.88}, "method": "Learned potentials made this structure. NEP89 quenched the two films, and PET-MAD relaxed them, and then, with every mass set to 25 u, melted the middle of the stack at 5000 K, held it at 3200 K for 4.5 ps, cooled it to 1400 K in 9 ps and then to 100 K, and relaxed it. r²SCAN at 500 eV (PAW, Γ point, dipole correction) then relaxed it for up to 12 steps, towards 0.12 eV/Å. Atoms tagged 0 stayed where the potentials put them, and those tagged 2 moved as one body. The undoped stacks' and crystalline oxides' values were calculated beforehand in the DFT code, with the same PAW files. A threshold shift is the vacuum step of a blank, which is the same stack with a layer of HfO₂, less this stack's. The blank's layer has as many cations as this one. What HSE06 adds to the blank is taken from a blank with eight. No cell was tested for whether bonds still join the silica to the hafnia.", "check_against_measurements": "At this dose the method failed its check. With La, Al and Y, mean shifts from the blank were 0.37 V off, where predicting no shift gives 0.29, though the three came out in the measured order. From the stack with no layer, which wasn't the check's zero, they were 0.20 V off. The measured values were interpolated or scaled from other doses, and the other elements and quantities are unchecked at this one. No measured shift was compared for U.", "limits": "There is no silicon channel, gate metal or fixed charge, and the layer was put at the interface by hand. The potentials have no explicit long-range electrostatics. PET-MAD's energies favour large dipoles more than r²SCAN's do, so it probably exaggerates differences between layers. The slab's free faces can set its gap. The melt's height is fixed by an assumed volume for each oxide, which the added thickness mostly repeats.", "note": "This is one small glass. Its step scatters from glass to glass by 0.6 to 1.2 V, depending on the layer, so only the mean of many is a prediction. A state's shares are as the DFT code divides it among the atoms, and another division would give other shares.", "zero_of_the_shifts": "The blank only adds HfO₂ to HfO₂, which should shift nothing, yet its vacuum step lies 0.41 ± 0.05 V from that of the stack with no layer, for an unknown cause. So the zero of these shifts is unsure by about that much, and those from the blank were mostly more negative than the measured ones. This layer's mean shift is negative from the blank and positive from the stack with no layer, so the calculation doesn't show which way it moves a threshold.", "threshold_shift_of_all_cells_V": {"mean": -0.301, "standard_error": 0.068, "cells": 117, "mean_from_the_stack_with_no_layer": 0.096}, "r2SCAN": {"vacuum_step_hafnia_less_silica_eV": -0.93, "slab_gap_eV": 1.272, "highest_filled_state_shares": {"O": 0.81, "Si": 0.0, "Hf": 0.01, "U": 0.18}, "lowest_empty_state_shares": {"O": 0.1, "Si": 0.0, "Hf": 0.0, "U": 0.9}, "threshold_shift_V": -0.916, "largest_force_left_eV_per_angstrom": 0.507, "dopants": {"U": {"effective_coordination_number": 3.91, "oxygen_bond_angstrom": 1.964, "share_of_its_oxygens_on_Si": 0.26, "share_of_its_oxygens_on_Hf": 0.26}}, "Si_O_Si_bridges": 41, "oxygens_on_one_Si": 15, "O_O_bonds": 0}, "structure_from_the_learned_potentials": {"cell_angstrom": [10.5, 10.5, 33.0], "elements": "O O Si O O O O Si Si O O Si O O O Si O O Si Si Si O O Si O O O Si O O Si Si O O O O O Si Si O O O Si Si O O Si O O Si O O O O O O O O O Si O Si Si O O O O Si Si O O Si O Hf O Hf O Hf Hf O O Hf Hf O O O O Hf O O O O O O O Hf O Hf O Hf O Hf O O Hf O O Hf O O O Hf O Hf O O O O O Hf O O O Hf O O O O Hf Hf O Hf Hf Hf O O O Hf O O O O O Hf U U O O O U U O O O O U O O O O U O U O O O O O O O O O O O O O U O O O O U O O O O O U O U O U", "tags": "011101000101001110010010000011001100010010101110111010100001101011110111112211121121222211222112111112122111222222221111121112121221121222211222111111111111111111111111111111111111111111111111", "positions_angstrom": [[2.293, 9.936, 7.38], [1.2, 10.243, 18.638], [3.64, 6.947, 11.395], [2.698, 5.685, 10.849], [10.026, 10.475, 7.586], [1.953, 7.619, 12.085], [7.614, 9.796, 6.277], [3.198, 8.731, 6.786], [0.568, 2.601, 8.854], [2.871, 1.887, 23.564], [9.346, 1.275, 5.489], [4.915, 3.196, 11.982], [1.461, 1.271, 8.861], [9.196, 4.045, 5.62], [5.251, 2.698, 15.38], [6.401, 6.568, 9.921], [9.718, 7.291, 12.811], [6.15, 9.936, 8.432], [1.002, 10.329, 8.28], [7.465, 4.789, 11.873], [3.392, 6.002, 7.662], [3.493, 7.612, 7.939], [7.637, 5.755, 10.597], [0.441, 7.893, 5.986], [5.853, 1.203, 6.471], [0.282, 7.858, 7.627], [1.754, 5.787, 7.729], [6.083, 5.442, 6.928], [6.78, 8.11, 10.155], [4.054, 0.334, 9.777], [0.398, 6.431, 8.438], [9.341, 2.633, 6.409], [6.384, 3.65, 11.469], [3.783, 3.262, 10.832], [2.081, 8.043, 5.714], [0.166, 2.857, 7.312], [4.703, 9.292, 6.304], [2.969, 4.36, 9.961], [6.062, 10.117, 6.816], [10.09, 9.16, 5.405], [4.269, 6.875, 12.921], [6.029, 2.026, 8.932], [2.839, 10.08, 18.732], [9.2, 10.286, 6.18], [1.467, 9.488, 9.73], [1.55, 3.741, 9.469], [0.116, 9.036, 18.683], [9.614, 5.577, 7.842], [6.612, 0.135, 10.757], [5.2, 5.743, 13.605], [9.837, 2.526, 9.98], [6.267, 6.156, 8.371], [7.427, 9.274, 12.618], [4.55, 5.86, 6.461], [9.745, 9.048, 20.073], [10.116, 6.56, 5.474], [7.469, 5.895, 6.155], [5.995, 3.833, 6.932], [8.076, 2.392, 7.389], [5.644, 0.536, 9.51], [3.763, 8.444, 10.687], [9.087, 5.544, 6.265], [9.558, 2.621, 11.61], [3.85, 4.76, 8.632], [3.126, 9.159, 20.02], [8.082, 7.48, 21.96], [5.031, 6.268, 10.673], [2.98, 9.845, 10.519], [6.465, 2.39, 7.414], [6.771, 5.598, 13.134], [0.273, 6.648, 9.987], [7.506, 9.24, 11.008], [6.404, 7.159, 23.767], [8.154, 6.059, 23.44], [4.666, 0.513, 25.586], [8.158, 1.775, 27.165], [6.104, 1.024, 19.79], [1.215, 0.604, 23.428], [4.628, 6.112, 23.477], [6.404, 2.926, 27.594], [6.591, 8.845, 20.043], [2.965, 3.41, 22.083], [9.904, 4.361, 26.062], [2.025, 6.829, 20.875], [4.665, 5.763, 25.58], [9.911, 0.484, 27.539], [1.155, 0.518, 25.581], [4.66, 7.022, 27.162], [0.943, 4.765, 17.929], [4.754, 7.409, 21.881], [9.914, 8.176, 27.592], [8.161, 8.491, 25.779], [4.663, 8.49, 25.773], [4.645, 4.66, 22.156], [5.768, 0.048, 14.466], [4.659, 1.775, 27.165], [9.94, 1.872, 23.742], [6.367, 8.597, 22.241], [6.317, 1.906, 23.672], [1.222, 5.926, 23.509], [8.14, 2.196, 22.013], [1.156, 1.776, 27.164], [10.127, 7.124, 23.291], [1.155, 3.242, 25.772], [1.157, 7.026, 27.159], [1.083, 2.009, 21.831], [9.801, 9.873, 23.872], [6.32, 3.421, 22.212], [6.415, 0.485, 27.536], [4.658, 3.237, 25.77], [2.908, 5.733, 27.524], [9.911, 9.613, 26.065], [8.154, 5.768, 25.582], [2.907, 4.356, 26.06], [8.156, 3.241, 25.774], [1.15, 5.766, 25.579], [9.532, 3.347, 20.115], [2.785, 7.165, 23.455], [6.473, 9.86, 23.938], [3.097, 8.678, 21.904], [0.687, 7.724, 15.688], [2.908, 8.173, 27.59], [3.276, 9.265, 17.374], [4.599, 0.807, 23.441], [8.731, 1.146, 18.959], [6.409, 5.733, 27.538], [8.072, 10.051, 21.891], [6.408, 8.175, 27.595], [4.667, 2.593, 19.279], [6.414, 9.608, 26.068], [8.166, 0.518, 25.583], [8.068, 0.777, 23.522], [9.723, 8.752, 22.086], [6.407, 4.36, 26.064], [2.856, 4.607, 23.928], [9.906, 2.927, 27.592], [2.908, 0.484, 27.532], [8.16, 7.023, 27.166], [2.907, 2.925, 27.59], [0.223, 3.064, 15.384], [9.878, 4.628, 23.926], [1.16, 8.493, 25.768], [9.905, 5.734, 27.534], [2.911, 9.609, 26.065], [6.923, 0.744, 13.298], [2.852, 7.604, 16.165], [5.119, 1.705, 12.513], [9.435, 9.266, 17.583], [4.729, 9.937, 22.027], [7.384, 1.997, 16.504], [8.217, 4.694, 19.436], [4.492, 4.257, 13.192], [6.266, 2.895, 17.84], [8.912, 4.061, 12.097], [1.112, 4.592, 21.938], [3.775, 3.824, 15.581], [7.94, 3.346, 15.258], [7.192, 6.068, 18.944], [4.618, 2.197, 21.705], [2.921, 8.727, 14.752], [0.198, 8.166, 11.513], [3.063, 3.819, 20.095], [9.917, 4.51, 16.053], [9.932, 5.844, 19.889], [3.131, 6.48, 17.617], [8.276, 8.133, 15.171], [2.663, 1.944, 14.348], [0.915, 7.636, 18.468], [8.396, 0.596, 14.972], [2.938, 9.883, 23.897], [8.893, 3.504, 17.576], [6.85, 0.356, 17.248], [2.292, 4.989, 15.422], [9.124, 5.957, 16.684], [3.799, 3.486, 17.516], [8.36, 1.564, 12.143], [9.703, 9.172, 15.394], [0.138, 9.931, 13.108], [0.605, 0.005, 15.536], [3.535, 1.03, 18.856], [1.156, 9.55, 22.076], [1.51, 5.77, 19.395], [8.159, 4.726, 21.895], [4.89, 5.808, 15.183], [9.082, 9.215, 10.596], [6.515, 4.645, 23.911], [2.488, 0.046, 11.885], [9.926, 3.23, 22.149], [6.379, 3.701, 20.201], [7.614, 10.312, 19.45], [0.382, 2.222, 12.435], [1.457, 0.752, 13.61]]}, "structure_after_r2SCAN": {"cell_angstrom": [10.5, 10.5, 33.0], "elements": "O O Si O O O O Si Si O O Si O O O Si O O Si Si Si O O Si O O O Si O O Si Si O O O O O Si Si O O O Si Si O O Si O O Si O O O O O O O O O Si O Si Si O O O O Si Si O O Si O Hf O Hf O Hf Hf O O Hf Hf O O O O Hf O O O O O O O Hf O Hf O Hf O Hf O O Hf O O Hf O O O Hf O Hf O O O O O Hf O O O Hf O O O O Hf Hf O Hf Hf Hf O O O Hf O O O O O Hf U U O O O U U O O O O U O O O O U O U O O O O O O O O O O O O O U O O O O U O O O O O U O U O U", "tags": "011101000101001110010010000011001100010010101110111010100001101011110111112211121121222211222112111112122111222222221111121112121221121222211222111111111111111111111111111111111111111111111111", "positions_angstrom": [[2.293, 9.936, 7.38], [0.91, 10.1, 18.436], [3.655, 6.914, 11.42], [2.735, 5.65, 10.865], [10.026, 10.475, 7.586], [1.934, 7.586, 12.094], [7.614, 9.796, 6.277], [3.198, 8.731, 6.786], [0.568, 2.601, 8.854], [2.533, 1.774, 23.308], [9.346, 1.275, 5.489], [4.968, 3.136, 11.821], [1.461, 1.271, 8.861], [9.196, 4.045, 5.62], [5.565, 2.523, 15.236], [6.423, 6.57, 9.915], [9.74, 7.467, 12.783], [6.15, 9.936, 8.432], [1.002, 10.329, 8.28], [7.492, 4.756, 11.8], [3.392, 6.002, 7.662], [3.493, 7.612, 7.939], [7.676, 5.757, 10.557], [0.441, 7.893, 5.986], [5.853, 1.203, 6.471], [0.282, 7.858, 7.627], [1.754, 5.787, 7.729], [6.083, 5.442, 6.928], [6.827, 8.109, 10.092], [4.079, 0.308, 9.798], [0.398, 6.431, 8.438], [9.341, 2.633, 6.409], [6.421, 3.636, 11.319], [3.799, 3.201, 10.721], [2.081, 8.043, 5.714], [0.166, 2.857, 7.312], [4.703, 9.292, 6.304], [2.963, 4.342, 9.942], [6.062, 10.117, 6.816], [10.09, 9.16, 5.405], [4.232, 6.794, 12.983], [6.029, 2.026, 8.932], [2.549, 9.987, 18.574], [9.2, 10.286, 6.18], [1.506, 9.466, 9.704], [1.536, 3.756, 9.454], [-0.168, 8.89, 18.462], [9.614, 5.577, 7.842], [6.674, 0.113, 10.718], [5.219, 5.613, 13.548], [9.88, 2.477, 10.014], [6.267, 6.156, 8.371], [7.558, 9.23, 12.528], [4.55, 5.86, 6.461], [9.408, 8.925, 19.815], [10.116, 6.56, 5.474], [7.469, 5.895, 6.155], [5.995, 3.833, 6.932], [8.076, 2.392, 7.389], [5.662, 0.534, 9.511], [3.763, 8.42, 10.733], [9.087, 5.544, 6.265], [9.576, 2.583, 11.638], [3.85, 4.76, 8.632], [2.812, 8.958, 19.782], [7.766, 7.371, 21.724], [5.074, 6.286, 10.719], [3.005, 9.832, 10.54], [6.465, 2.39, 7.414], [6.775, 5.535, 13.056], [0.31, 6.671, 9.99], [7.588, 9.228, 10.919], [6.087, 7.063, 23.525], [7.847, 5.97, 23.21], [4.343, 0.416, 25.357], [7.835, 1.678, 26.936], [5.917, 0.955, 19.623], [0.882, 0.491, 23.204], [4.31, 6.022, 23.268], [6.081, 2.829, 27.365], [6.222, 8.709, 19.814], [2.663, 3.309, 21.882], [9.581, 4.264, 25.834], [1.619, 6.694, 20.788], [4.342, 5.666, 25.352], [9.588, 0.388, 27.31], [0.832, 0.422, 25.353], [4.337, 6.926, 26.933], [0.898, 4.647, 17.693], [4.416, 7.293, 21.658], [9.591, 8.079, 27.363], [7.838, 8.394, 25.55], [4.34, 8.393, 25.545], [4.319, 4.544, 21.985], [5.663, -0.177, 14.155], [4.336, 1.678, 26.936], [9.616, 1.774, 23.522], [6.035, 8.486, 21.991], [5.992, 1.8, 23.478], [0.919, 5.842, 23.268], [7.81, 2.097, 21.839], [0.833, 1.679, 26.935], [9.81, 7.025, 23.06], [0.832, 3.146, 25.544], [0.834, 6.929, 26.93], [0.69, 1.886, 21.591], [9.468, 9.769, 23.629], [6.021, 3.326, 22.03], [6.092, 0.388, 27.308], [4.335, 3.14, 25.541], [2.584, 5.636, 27.296], [9.588, 9.516, 25.837], [7.831, 5.672, 25.353], [2.584, 4.259, 25.831], [7.832, 3.145, 25.546], [0.827, 5.669, 25.35], [9.052, 3.046, 19.849], [2.479, 7.079, 23.282], [6.15, 9.756, 23.691], [2.763, 8.56, 21.697], [0.791, 7.587, 15.36], [2.585, 8.076, 27.362], [3.063, 9.325, 17.157], [4.282, 0.691, 23.216], [8.453, 0.895, 18.508], [6.086, 5.636, 27.309], [7.754, 9.95, 21.625], [6.085, 8.078, 27.367], [4.439, 2.465, 19.18], [6.091, 9.512, 25.839], [7.843, 0.421, 25.355], [7.733, 0.653, 23.294], [9.398, 8.648, 21.846], [6.084, 4.263, 25.836], [2.517, 4.509, 23.703], [9.583, 2.83, 27.363], [2.585, 0.387, 27.304], [7.837, 6.926, 26.937], [2.584, 2.828, 27.361], [0.461, 2.253, 15.527], [9.575, 4.526, 23.69], [0.837, 8.396, 25.539], [9.582, 5.638, 27.306], [2.588, 9.512, 25.836], [6.914, 0.657, 13.218], [2.792, 7.854, 15.724], [5.177, 1.656, 12.363], [9.21, 8.997, 17.286], [4.387, 9.821, 21.8], [7.497, 1.844, 16.46], [7.918, 4.386, 19.038], [4.527, 4.156, 13.05], [6.505, 2.938, 17.782], [8.93, 4.041, 12.058], [0.802, 4.445, 21.719], [3.932, 3.513, 15.391], [8.256, 2.867, 14.906], [7.151, 5.787, 18.27], [4.331, 2.086, 21.506], [2.752, 9.198, 14.438], [0.255, 8.252, 11.434], [2.82, 3.673, 19.901], [10.225, 3.92, 15.608], [9.742, 5.544, 19.606], [2.892, 6.608, 17.023], [8.05, 7.872, 15.035], [2.821, 1.712, 14.267], [0.639, 7.484, 18.339], [8.22, 0.259, 14.907], [2.605, 9.786, 23.668], [8.959, 3.368, 17.241], [6.523, 0.301, 17.063], [2.26, 4.354, 15.194], [9.49, 5.523, 15.544], [3.876, 3.243, 17.345], [8.407, 1.512, 12.122], [9.523, 8.837, 15.119], [0.045, 10.011, 12.954], [0.425, -0.353, 15.416], [3.244, 0.916, 18.81], [0.826, 9.451, 21.843], [1.241, 5.667, 19.205], [7.907, 4.607, 21.673], [4.942, 5.504, 15.118], [9.155, 9.216, 10.453], [6.223, 4.561, 23.682], [2.421, 0.0, 11.875], [9.591, 3.14, 21.936], [6.009, 3.685, 20.052], [7.277, 10.112, 19.146], [0.381, 2.289, 12.559], [1.406, 0.667, 13.662]]}, "run_times": ["melt and quench of 2 cells with the learned potential PET-MAD, 64 runs (192 atoms): 3,184 to 7,906 s each on 4 vCPUs (AMD EPYC, Intel Xeon).", "r²SCAN relaxation, 128 runs (192 atoms): 1,016 to 10,690 s each on 16 vCPUs (AMD EPYC, Intel Xeon).", "HSE06 single point, 4 runs (192 atoms): 844 to 1,442 s each on 16 vCPUs (AMD EPYC)."]}